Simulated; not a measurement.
{"formula": "Na5AlS4", "space_group": "P2_1/m", "property": "refractive index and optical absorption", "method": {"name": "r²SCAN by independent particles, moved to HSE06's gap, without excitons, local fields, phonons or spin–orbit coupling", "program": "dft", "known_error": "In our tests on 54 crystals with direct gaps over 1.2 eV, it missed the refractive index measured below the gap by 3% on average, while Abbe numbers were about a quarter too high, and absorption near the edge was often only half the measured."}, "notes": ["The onsets share the error of HSE06's gap. In our tests on 150 semiconductors to which it gave 1 to 4 eV, HSE06 missed the measured gap by 0.3 eV on average, and was up to about 1 eV too narrow in ionic ones.", "The remaining notes are on the crystal's structure and ground state.", "The gap in r²SCAN is typically 20 to 30% too narrow, by our tests."], "caution": "The crystal's structure or ground state is in some doubt; see the notes after the results.", "structure": {"cell": {"a": 6.704, "b": 8.573, "c": 7.681, "beta": 91.36}, "sites": [["Na", "2a", 0, 0, 0], ["Na", "2e", 0.0383, 0.25, 0.4658], ["Na", "2e", 0.3299, 0.25, 0.8456], ["Na", "4f", 0.3476, 0.5289, 0.3348], ["Al", "2e", 0.6423, 0.25, 0.1827], ["S", "2e", 0.3032, 0.25, 0.1883], ["S", "2e", 0.7505, 0.25, 0.904], ["S", "4f", 0.2354, 0.5314, 0.6782]], "relaxed_in": "r²SCAN", "starting_structure": "a guess, made by putting other elements into another crystal's structure, and relaxing or resizing it with learned potentials"}, "values": {"refractive_index_at_long_wavelengths": 1.9, "electronic_permittivity": 3.6, "refractive_index_at_589_nm": 1.96, "birefringence_at_long_wavelengths": 0.007, "birefringence_at_589_nm": 0.009, "abbe_number": 20, "onset_of_direct_absorption_at_1_per_μm_eV": 3.92, "onset_above_band_gap_eV": 0.09, "onset_of_direct_absorption_at_10_per_μm_eV": 4.84, "direct_absorption_at_589_nm_per_μm": 0, "efficiency_of_an_ideal_solar_cell_0.5_μm_thick_by_direct_absorption_percent": 0.1}, "ground_state": {"method": "r²SCAN", "program": "dft", "energy_above_hull_meV_per_atom": 9, "magnetic_order": "none"}, "notes_on_the_results": {"notes": ["Every transition is moved up by 0.41 eV, which makes the least direct gap 3.84 eV, as in HSE06. That is also its band gap, to within 0.02 eV.", "The transition across r²SCAN's least direct gap, at Γ, is allowed: its Kane energy 2|p|²/m is 2.40 eV, as a mean over polarisations. That is summed over the 2 transitions within about 0.03 eV of the lowest. Another strong transition lies only 0.08 eV higher, and isn't counted.", "Some polarisation reaches 1 per μm at 3.85 eV, and at 4.13 eV all of them do, a spread of 0.28 eV. The first polarisation lies nearly perpendicular to the bc plane and the last at 7° from c, 89° apart.", "Up to 11 eV, the mean ε₂, smoothed by 0.1 eV, has a peak of 6.7 at 7.8 eV.", "The remaining notes are on the crystal's structure and ground state.", "The crystal lies 9 meV per atom above another structure of this formula, one from OQMD in space group Pbca."]}, "run_times": {"this_property": ["HSE06 single point with band energies (20 atoms, 16 k-points, bands at 5 k-points): 27 s on 16 vCPUs (Intel Xeon).", "r²SCAN single point with independent-particle optics (20 atoms, 48 k-points, 24-point k-mesh for the optics, 155 bands, k·p interpolation between the k-points): 2.6 min on 4 vCPUs (Intel Xeon).", "r²SCAN single point with independent-particle optics (20 atoms, 48 k-points, 1 k-point for the optics, 38 empty bands): 40 s on 4 vCPUs (Intel Xeon).", "Together these used 20 vCPU-minutes."]}}